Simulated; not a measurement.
{"formula": "ScRuRhGa", "space_group": "F-43m", "property": "Bader charges", "method": {"name": "r²SCAN, with Bader's analysis of the density", "program": "our DFT code", "known_error": "In our tests on over 100 crystals, our DFT code's and VASP's mean charges of an element differed by 0.01 e in the median, and by about 0.3 e at most, in perchlorates, where our DFT code's match a calculation with all the electrons."}, "notes": ["A Bader charge is not an oxidation state: in a salt it's usually smaller, and in an alloy it also counts how the atoms share the space.", "Our own script averages the atoms' charges, and gives any maximum of the density on a bond between two like atoms of a non-metal or metalloid to those atoms.", "Electrons between the atoms, as in an electride, count as an atom's unless the density has a maximum there."], "caution": "The crystal's structure or ground state is in some doubt; see the notes after the results.", "structure": {"cell": {"a": 6.186}, "sites": [["Sc", "4a", 0, 0, 0], ["Ru", "4c", 0.25, 0.25, 0.25], ["Rh", "4d", 0.75, 0.75, 0.75], ["Ga", "4b", 0.5, 0.5, 0.5]], "relaxed_in": "r²SCAN", "starting_structure": "a calculated one from the Alexandria database"}, "values": {"mean_charges_e": {"Sc": 1.54, "Ru": -0.86, "Rh": -0.99, "Ga": 0.31}, "mean_basin_volumes_Å3": {"Sc": 9.3, "Ru": 18.6, "Rh": 18.6, "Ga": 12.8}}, "ground_state": {"method": "r²SCAN", "program": "our DFT code", "energy_above_hull_meV_per_atom": 25, "magnetic_order": "none"}, "notes_on_the_results": {"notes": ["The remaining notes are on the crystal's structure and ground state.", "The crystal lies 25 meV per atom above another structure of this formula, one from Alexandria in space group Pmmm."]}, "run_times": {"this_property": ["Our DFT code, r²SCAN single point with Bader charges (4 atoms, 15×15×15 k-mesh): 13 s on 4 vCPUs (AMD EPYC)."]}}